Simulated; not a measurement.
{"formula": "La2CeYN4", "space_group": "P2/m", "property": "electric field gradients and quadrupole couplings", "method": {"name": "r²SCAN", "program": "dft", "known_error": "In our tests on 74 crystals, 83 quadrupole couplings of various elements lay typically 10% from the measured ones, and within 25% four times in five, though small ones can be far off."}, "notes": ["The gradients are for atoms at rest. Vzz is the tensor's principal value of largest size. A coupling is the size of eQVzz/h, for the isotope's tabulated quadrupole moment Q (Stone, IAEA, INDC(NDS)-0833, 2021). A site's number counts its element's sites in the structure's order.", "Spin–orbit coupling is left out, which can move the gradients at and beside Ce. In our tests it moved some heavy elements' by next to nothing, and Bi's in Bi₂Se₃ by over half.", "The remaining notes are on the crystal's structure and ground state.", "r²SCAN leaves the 4f electron of trivalent Ce at the Fermi level, which can make an insulator a metal. A partly filled 4f shell has several states in r²SCAN, and a calculation can end in one that is up to 0.1 eV per atom above the lowest."], "caution": "Some of these results are doubtful; see the notes after them.", "values": {"sites": {"La1": {"Vzz_1e21_V_per_m2": -8.41, "asymmetry": 0.33, "isotope": "139La", "quadrupole_coupling_size_MHz": 41.9, "highest_NQR_line_MHz": 8.87}, "La2": {"Vzz_1e21_V_per_m2": -8.53, "asymmetry": 0.16, "isotope": "139La", "quadrupole_coupling_size_MHz": 42.5, "highest_NQR_line_MHz": 9.08}, "Ce": {"Vzz_1e21_V_per_m2": null}, "Y": {"Vzz_1e21_V_per_m2": 2.42, "asymmetry": 0.4}, "N1": {"Vzz_1e21_V_per_m2": 0.33, "asymmetry": 0.38, "Vzz_axis": "along its bonds to La and Y", "isotope": "14N", "quadrupole_coupling_size_MHz": 0.161, "highest_NQR_line_MHz": 0.136}, "N2": {"Vzz_1e21_V_per_m2": -0.5, "asymmetry": 0.02, "Vzz_axis": "along its bonds to Ce and La", "isotope": "14N", "quadrupole_coupling_size_MHz": 0.249, "highest_NQR_line_MHz": 0.188}}}, "structure": {"cell": {"a": 6.228, "b": 3.615, "c": 6.31, "beta": 109.13}, "sites": [["La", "1a", 0, 0, 0], ["La", "1e", 0.5, 0.5, 0], ["Ce", "1f", 0, 0.5, 0.5], ["Y", "1g", 0.5, 0, 0.5], ["N", "2m", 0.2419, 0, 0.7276], ["N", "2n", 0.2537, 0.5, 0.2701]], "relaxed_in": "r²SCAN", "starting_structure": "a calculated one from the Alexandria database"}, "ground_state": {"method": "r²SCAN", "program": "dft", "energy_above_hull_meV_per_atom": 24, "magnetic_order": "none", "kind_of_order_is_decided_in_this_method": false}, "notes_on_the_results": {"notes": ["In 10²¹ V/m², Vzz comes out as +6.82 (asymmetry 0.24) at Ce. That isn't given as a value, since the f shell may be partly filled, and this calculation can't be relied on for which of its orbitals are filled.", "By Löwdin's projections, N1's p orbital along the axis of Vzz holds 1.38 electrons, and the two across it 1.37 each on average; N2's p orbital along the axis of Vzz holds 1.38 electrons, and the two across it 1.39 each on average. These counts move charge from anions to cations, so they compare only between sites with like neighbours, and to about 0.03 electron. In our tests an imbalance of under 0.2 electron followed the gradient poorly.", "At La1, La2 and Y, a coarser mesh of k-points may change the gradient by up to a quarter, or by 0.04 × 10²¹ V/m² where it is small.", "The remaining notes are on the crystal's structure and ground state.", "The magnetic order is undecided, since the lowest states are too close to rank with confidence."]}, "run_times": {"this_property": ["r²SCAN single point with electric field gradients, 2 runs (8 atoms): 55 s (1,400 k-points) and 68 s (2,880 k-points) on 16 vCPUs (Intel Xeon).", "r²SCAN single point (8 atoms, 672 k-points): 16 s on 16 vCPUs (Intel Xeon).", "Together these used 37 vCPU-minutes."]}}